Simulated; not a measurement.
{"formula": "TaVRh", "space_group": "P4mm", "property": "electric field gradients and quadrupole couplings", "method": {"name": "r²SCAN", "program": "dft", "known_error": "In our tests on 74 crystals, 83 quadrupole couplings of various elements lay typically 10% from the measured ones, and within 25% four times in five, though small ones can be far off."}, "notes": ["The gradients are for atoms at rest. Vzz is the tensor's principal value of largest size. A coupling is the size of eQVzz/h, for the isotope's tabulated quadrupole moment Q (Stone, IAEA, INDC(NDS)-0833, 2021). A site's number counts its element's sites in the structure's order.", "Spin–orbit coupling is left out, which can move the gradients at and beside Ta. In our tests it moved some heavy elements' by next to nothing, and Bi's in Bi₂Se₃ by over half."], "values": {"sites": {"Ta1": {"Vzz_1e21_V_per_m2": -4.0, "asymmetry": 0.0, "isotope": "181Ta", "quadrupole_coupling_size_MHz": 306, "highest_NQR_line_MHz": 65.6}, "Ta2": {"Vzz_1e21_V_per_m2": 4.98, "asymmetry": 0.0, "isotope": "181Ta", "quadrupole_coupling_size_MHz": 382, "highest_NQR_line_MHz": 81.8}, "V1": {"Vzz_1e21_V_per_m2": 0.47, "asymmetry": 0.0, "Vzz_axis": "along c", "isotope": "51V", "quadrupole_coupling_size_MHz": 0.594, "highest_NQR_line_MHz": 0.127}, "V2": {"Vzz_1e21_V_per_m2": 4.06, "asymmetry": 0.0, "Vzz_axis": "along c", "isotope": "51V", "quadrupole_coupling_size_MHz": 5.11, "highest_NQR_line_MHz": 1.09}, "Rh1": {"Vzz_1e21_V_per_m2": -2.71, "asymmetry": 0.0}, "Rh2": {"Vzz_1e21_V_per_m2": -7.54, "asymmetry": 0.0}}}, "structure": {"cell": {"a": 2.946, "c": 10.306}, "sites": [["Ta", "1a", 0, 0, 0], ["Ta", "1a", 0, 0, 0.3562], ["V", "1a", 0, 0, 0.6636], ["V", "1b", 0.5, 0.5, 0.5207], ["Rh", "1b", 0.5, 0.5, 0.1886], ["Rh", "1b", 0.5, 0.5, 0.8121]], "relaxed_in": "r²SCAN", "starting_structure": "a calculated one from the Alexandria database"}, "ground_state": {"method": "r²SCAN", "program": "dft", "energy_above_hull_meV_per_atom": 67, "magnetic_order": "none"}, "notes_on_the_results": {"notes": ["By Löwdin's projections, V1's d orbitals hold 3.91 electrons, and dxy + dx²−y² − (dxz + dyz)/2 − dz² is +0.07, with z along the axis of Vzz; V2's d orbitals hold 4.00 electrons, and dxy + dx²−y² − (dxz + dyz)/2 − dz² is 0.00, with z along the axis of Vzz. These counts move charge from anions to cations, so they compare only between sites with like neighbours, and to about 0.03 electron. A positive imbalance makes Vzz more positive, but uneven p orbitals, which aren't counted, often outweigh it.", "At Ta1, Ta2, Rh1 and Rh2, a coarser mesh of k-points may change the gradient by up to a quarter, or by 0.04 × 10²¹ V/m² where it is small."]}, "run_times": {"this_property": ["r²SCAN single point with electric field gradients (6 atoms, 4,410 k-points): 24 s on 16 vCPUs (Intel Xeon).", "r²SCAN single point with electric field gradients (6 atoms, 2,048 k-points): 27 s on 4 vCPUs (AMD EPYC).", "r²SCAN single point (6 atoms, 972 k-points): 25 s on 4 vCPUs (AMD EPYC).", "Together these used 9.9 vCPU-minutes."]}}